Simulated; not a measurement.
{"formula": "BaP2", "space_group": "P2_1/c", "property": "effective masses", "method": {"name": "r²SCAN+rVV10 without spin–orbit coupling or phonons, as the bare bands' conductivity masses, averaged over each edge's carriers at 300 K", "program": "The DFT code and BoltzTraP2 26.3.1", "known_error": "In our tests against HSE06 with spin–orbit coupling, r²SCAN's mean masses were 8% off for the electrons of 12 semiconductors and 13% off for the holes of nine, which were mostly too light."}, "notes": ["A carrier's mass is the harmonic mean over directions.", "The distance to the next band is the least at one k-point, among the states within 0.1 eV of the edge."], "caution": "The crystal's structure or ground state is in some doubt; see the notes after the results.", "structure": {"cell": {"a": 6.373, "b": 12.168, "c": 7.71, "beta": 126.72}, "sites": [["Ba", "2a", 0, 0, 0], ["Ba", "4e", 0.273, 0.161, 0.6663], ["P", "4e", 0.1765, 0.7054, 0.3478], ["P", "4e", 0.3196, 0.6261, 0.9685], ["P", "4e", 0.432, 0.6077, 0.3047]], "relaxed_in": "r²SCAN+rVV10", "starting_structure": "a calculated one from the Materials Project"}, "values": {"electron_mass_mₑ": 0.54, "electron_masses_by_direction_mₑ": {"along c": 0.35, "along b": 0.56, "normal to the bc plane": 1.1}, "electron_density_of_states_mass_mₑ": 0.59, "effective_density_of_conduction_states_at_300_K_per_cm3": 1.1e+19, "conduction_bottom_at": "Γ", "distance_to_the_next_conduction_band_eV": 0.33, "hole_mass_mₑ": 0.95, "hole_masses_by_direction_mₑ": {"at 12° from a": 0.76, "along b": 1.0, "at 12° from the normal to the ab plane": 1.1}, "hole_density_of_states_mass_mₑ": 1.1, "effective_density_of_valence_states_at_300_K_per_cm3": 2.7e+19, "valence_top_at": "Γ", "distance_to_the_next_valence_band_eV": 0.04}, "ground_state": {"method": "r²SCAN+rVV10", "program": "dft", "energy_above_hull_meV_per_atom": 0, "magnetic_order": "none"}, "notes_on_the_results": {"notes": ["The remaining notes are on the crystal's structure and ground state.", "At its size, the gap in r²SCAN+rVV10 is typically 20 to 40% too narrow, by our tests, and can be under half the real one."]}, "run_times": {"this_property": ["r²SCAN+rVV10 single point with band energies, 6 runs (18 atoms, 48 k-points): from 8 s (bands at 35 k-points) to 58 s (bands at 266 k-points) on 16 vCPUs (AMD EPYC), summing to 3.0 min.", "BoltzTraP2, band interpolation and Boltzmann transport (18 atoms, 7 bands, 566 irreducible k-points): 10 s on 4 vCPUs (AMD EPYC).", "Together these used 49 vCPU-minutes."]}}